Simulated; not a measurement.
{"molecule": "VBr4", "what": "The cross section and rate for the ionisation of vanadium tetrabromide by electrons, with its polarisability, in the gas", "formula": "Br4V", "about": "Each species is calculated as one molecule in vacuum, in its lowest form found. Molecules are chosen to fill series, and some have never been made.", "series": ["The ions of MBr4, in the gas", "The ions of VX4, in the gas", "The ions of VBrₙ, in the gas"], "method": {"structure": "The lowest form found of the neutral, a doublet, from starts that the learned potential OrbMol-v2 proposed. It was relaxed in ωB97X-D3(BJ), in PySCF.", "cross_section": "The binary-encounter-Bethe (BEB) model of Kim and Rudd (Phys. Rev. A 50, 3954), a formula with no fitted constant, on the binding and kinetic energies of Hartree–Fock orbitals from PySCF 2.15.1. Those are in def2-TZVP. The level with the largest share (55%) of the orbital that ωB97X-D3(BJ)'s ion lacks is moved to ωB97M-V's vertical ionisation energy, as is any that lies above that, and the others keep Hartree–Fock's energies, which are often too deep. The rates depend strongly on those levels, so they're rougher than the peak. It's the total over all the ions that a collision gives, but leaves out excitation followed by autoionisation. Orbitals of like energies are listed together. Atoms beyond Ne have that basis uncontracted, and SBKJC core potentials, after Huo and Kim (Chem. Phys. Lett. 319, 576). Ionisation from those cores is left out.", "on_G₀W₀'s_levels": "The same sum, on ωB97X-D3(BJ)'s orbitals in that basis, with their binding energies from PySCF's G₀W₀ (density-fitted, by analytic continuation), and with no level moved. Each estimates a band of the photoelectron spectrum, without spin–orbit coupling, though beyond about 20 eV a real band often breaks up into satellites. Levels that DFT puts deeper than 40 eV only keep DFT's energies, and are marked so. A level's make-up is Löwdin's, in the free atoms' orbitals. Each spin has levels of its own, which only roughly stand for the ion's multiplets.", "dipole_and_polarisability": "ωB97M-V without its VV10 term, in PySCF, with all electrons in x2c-TZVPPall and diffuse functions. The polarisability is the electronic part alone, from the dipole in small static fields."}, "checks_against_measurements": ["On 1 measured peak cross section of a transition metal's compound, BEB on Hartree–Fock's levels is off by 0.30 Å² (2.0%), but that is too few to judge. BEB on G₀W₀'s levels is off by 9.7%.", "The rates, and the cross sections away from the peak, aren't checked.", "On 23 measured first photoelectron bands of transition metals' compounds (mostly closed shells), G₀W₀ is off by a mean of 0.25 eV (2.6%) and at most 0.7 eV, which passes the limit of 5% that was set beforehand. Their deeper levels aren't checked.", "On 16 measured polarisabilities (of hydrides, halides, three metallocenes and OsO4), ωB97M-V is off by a mean of 0.31 Å³ (3.6%), which passes the limit of 6% that was set beforehand, as do its trends. It had no case like this one, so this counts as unchecked."], "doubts": ["Some of these results are doubtful; see the notes after them."], "vertical_ionisation_energy_eV": {"ωB97M-V": 9.24, "PBE0-D3(BJ)": 8.88, "r²SCAN-D4": 8.35, "B2GP-PLYP-D3(BJ)": 7.56, "CCSD(T)": 8.37}, "Hartree–Fock_orbitals_[binding_eV,kinetic_eV,electrons]": [[11.4, 19.3, 5], [11.6, 19.1, 1], [11.8, 31.2, 1], [12.9, 18.8, 7], [13.2, 20.6, 1], [13.2, 23.4, 1], [13.7, 31.4, 2], [13.8, 26.6, 1], [13.8, 30.0, 1], [14.1, 42.2, 2], [14.4, 18.6, 1], [14.7, 18.6, 1], [19.1, 129.7, 1, "moved to the ionisation energy"], [28.4, 15.2, 6], [28.9, 13.1, 2], [58.7, 75.2, 2], [60.5, 75.8, 1], [61.8, 75.8, 1], [63.2, 76.1, 2], [92.6, 41.5, 1], [95.4, 41.6, 1]], "BEB_cross_section_Å²": {"10 eV": 0.0209, "12 eV": 0.29, "15 eV": 2.68, "20 eV": 7.45, "30 eV": 13.0, "50 eV": 17.1, "70 eV": 17.7, "100 eV": 16.8, "200 eV": 13.0, "500 eV": 7.45, "1000 eV": 4.48}, "its_peak": {"eV": 67, "Å²": 17.7}, "BEB_rate_coefficient_for_Maxwellian_electrons_m³_per_s": {"kT = 2 eV": {"value": 3.6e-16, "with_the_methods'_highest_and_lowest_ionisation_energies": [3.6e-16, 4.3e-16]}, "kT = 3 eV": {"value": 3.5e-15, "with_the_methods'_highest_and_lowest_ionisation_energies": [3.5e-15, 3.8e-15]}, "kT = 5 eV": {"value": 2.5e-14, "with_the_methods'_highest_and_lowest_ionisation_energies": [2.5e-14, 2.6e-14]}, "kT = 10 eV": {"value": 1.3e-13, "with_the_methods'_highest_and_lowest_ionisation_energies": [1.3e-13, 1.3e-13]}}, "on_G₀W₀'s_levels": {"G₀W₀_levels_[binding_eV,kinetic_eV,electrons,make-up]": [[9.4, 72.2, 1, "70% Br 4p, 28% V 3d"], [10.7, 19.5, 6, "100% Br 4p"], [11.9, 18.9, 6, "94% Br 4p"], [12.0, 22.6, 1, "83% Br 4p"], [12.2, 25.8, 1, "79% Br 4p, 21% V 3d"], [12.3, 29.7, 1, "74% Br 4p, 26% V 3d"], [12.4, 33.1, 1, "81% Br 4p"], [12.5, 37.9, 3, "74% Br 4p, 22% V 3d"], [12.5, 80.1, 1, "69% V 3d, 29% Br 4p"], [12.6, 44.2, 2, "67% Br 4p, 30% V 3d"], [13.3, 18.8, 2, "84% Br 4p"], [24.2, 15.5, 6, "95% Br 4s"], [24.6, 13.4, 2, "83% Br 4s"], [50.7, 74.1, 2, "99% V 3p", "DFT's"], [52.3, 74.6, 4, "99% V 3p", "DFT's"], [79.4, 41.0, 2, "98% V 3s", "DFT's"]], "BEB_cross_section_Å²": {"10 eV": 0.0251, "12 eV": 0.726, "15 eV": 4.28, "20 eV": 9.45, "30 eV": 15.5, "50 eV": 19.7, "70 eV": 20.1, "100 eV": 19.0, "200 eV": 14.5, "500 eV": 8.27, "1000 eV": 4.96}, "its_peak": {"eV": 64, "Å²": 20.1}, "BEB_rate_coefficient_for_Maxwellian_electrons_m³_per_s": {"kT = 2 eV": 5.9e-16, "kT = 3 eV": 5.1e-15, "kT = 5 eV": 3.3e-14, "kT = 10 eV": 1.6e-13}, "agreement": "Its first level, at 9.41 eV, is 2% above ωB97M-V's vertical ionisation energy without its spin–orbit shift. Its peak is 14% above that on Hartree–Fock's levels, and its rate at kT = 3 eV is 47% above theirs."}, "in_ωB97M-V": {"dipole_moment_D": 0.0, "mean_polarisability_Å³": 19.2}, "atoms_in_ωB97X-D3(BJ)_Å": "V 0.000 0.000 0.000; Br 0.451 -2.047 -0.844; Br -2.206 0.201 0.448; Br 0.636 1.528 -1.540; Br 1.120 0.316 1.938", "notes_on_the_results": {"doubts": ["ωB97M-V is 0.86 eV from CCSD(T) for the vertical ionisation energy, so the main value is unsure.", "CCSD(T) is unsure, since its triples move it by 1.20 eV for the vertical ionisation energy.", "The double hybrid lies 0.79 eV outside the other functionals' range for the vertical ionisation energy. Either side may be wrong, as where one determinant describes a species badly."]}, "run_times": ["ωB97X-D3(BJ) relaxations of a neutral species, with its vibrations, and its single points in four functionals and with spin–orbit coupling, and its ions at that structure, its Hartree–Fock orbitals and its dipole in small fields, in PySCF (5 atoms): 1,688 s on 8 vCPUs (Intel Xeon).", "ωB97X-D3(BJ) single points of a neutral and its cation, with the neutral's Hartree–Fock orbitals and G0W0 levels, in PySCF (5 atoms): 599 s on 4 vCPUs (AMD EPYC)."]}